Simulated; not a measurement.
{"formula": "NiSc2B4O10", "space_group": "P2_1/c", "property": "refractive index and optical absorption", "method": {"name": "r²SCAN+U by independent particles, moved to HSE06's gap, without excitons, local fields, phonons or spin–orbit coupling", "program": "dft", "known_error": "We have no test on magnets, and in our tests on 54 other crystals with direct gaps over 1.2 eV, it missed the refractive index measured below the gap by 3% on average."}, "notes": ["In a magnet one shift for all transitions is crude, and those within an ion's own shell, which colour many such crystals, are missing.", "The onsets share the error of HSE06's gap. In our tests on 44 magnetic insulators of 3d metals, HSE06 missed the measured gap, mostly an edge of absorption, by 0.7 eV on average, and was usually too wide.", "Coordinates of k are in the reciprocal axes of the conventional cell.", "The remaining notes are on the crystal's structure and ground state.", "In our tests on oxides of divalent Mn or Ni, the gap in r²SCAN with a U was mostly too narrow, by up to 1.8 eV.", "r²SCAN+U can choose the wrong magnetic order, or give one to a crystal that really has none."], "caution": "The crystal's structure or ground state is in some doubt; see the notes after the results.", "structure": {"cell": {"a": 4.402, "b": 7.004, "c": 9.156, "beta": 90.37}, "sites": [["Ni", "2a", 0, 0, 0], ["Sc", "4e", 0.0013, 0.0944, 0.3392], ["B", "4e", 0.462, 0.5935, 0.6681], ["B", "4e", 0.472, 0.2293, 0.58], ["O", "4e", 0.217, 0.0939, 0.8261], ["O", "4e", 0.2391, 0.1009, 0.5331], ["O", "4e", 0.317, 0.0986, 0.1451], ["O", "4e", 0.3185, 0.6616, 0.8041], ["O", "4e", 0.3325, 0.7121, 0.5459]], "relaxed_in": "r²SCAN+U (U = 2.4 eV on Ni)", "starting_structure": "a guess, made by putting other elements into another crystal's structure, and relaxing or resizing it with learned potentials"}, "values": {"refractive_index_at_long_wavelengths": 1.88, "electronic_permittivity": 3.52, "refractive_index_at_589_nm": 1.9, "refractive_index_at_589_nm_by_polarisation": {"along b": 1.88, "at 28° from a": 1.9, "at 29° from c": 1.93}, "birefringence_at_long_wavelengths": 0.047, "birefringence_at_589_nm": 0.05, "abbe_number": 53, "onset_of_direct_absorption_at_1_per_μm_eV": 5.81, "onset_above_band_gap_eV": 0.67, "onset_of_direct_absorption_at_10_per_μm_eV": 6.4, "direct_absorption_at_589_nm_per_μm": 0, "efficiency_of_an_ideal_solar_cell_0.5_μm_thick_by_direct_absorption_percent": 0.0}, "ground_state": {"method": "r²SCAN+U", "program": "dft", "energy_above_hull_meV_per_atom": 0, "magnetic_order": "ferromagnetic", "kind_of_order_is_decided_in_this_method": false}, "notes_on_the_results": {"notes": ["Every transition is moved up by 1.41 eV, which makes the least direct gap 5.58 eV, as in HSE06. The band gap in HSE06 is 5.14 eV, and without a phonon or the flip of a spin nothing is absorbed between the two.", "The transition across r²SCAN+U's least direct gap, at a point near k = (0, 0.13, 0), is forbidden or nearly so: its Kane energy 2|p|²/m is under 0.01 eV. The first transition at that point whose mean Kane energy is 1 eV or more lies 2.11 eV higher.", "Some polarisation reaches 1 per μm at 5.72 eV, and at 5.97 eV all of them do, a spread of 0.25 eV. The first polarisation lies nearly perpendicular to the ab plane and the last along b, 90° apart.", "Up to 13 eV, the mean ε₂, smoothed by 0.1 eV, has peaks of 2.9 at 7.4 eV, 3.5 at 8.5 eV and 4.2 at 9.3 eV.", "The remaining notes are on the crystal's structure and ground state.", "The magnetic order is undecided, since the lowest states are too close to rank with confidence.", "The gap depends on the order: in r²SCAN+U and on the same k-points, another state, with opposed spins and no net moment, has a gap that is 0.13 eV wider."]}, "run_times": {"this_property": ["HSE06 single point with band energies (34 atoms, 24 k-points, bands at 5 k-points, spin-polarised): 46 s on 16 vCPUs (AMD EPYC).", "r²SCAN+U single point with independent-particle optics (34 atoms, 144 k-points, 72-point k-mesh for the optics, 219 bands, k·p interpolation between the k-points, spin-polarised): 73 s on 16 vCPUs (AMD EPYC).", "r²SCAN+U single point with independent-particle optics (34 atoms, 144 k-points, 1 k-point for the optics, 79 empty bands, spin-polarised): 71 s on 16 vCPUs (AMD EPYC).", "Together these used 51 vCPU-minutes."]}}